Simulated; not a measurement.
{"formula": "PuI3", "space_group": "Cmcm", "property": "electric field gradients and quadrupole couplings", "method": {"name": "r²SCAN+rVV10", "program": "dft", "known_error": "In our tests on 74 crystals, none a known magnet or with a U, 83 quadrupole couplings lay typically 10% from the measured ones, but small ones can be far off, and in four salts with nearly degenerate d orbitals Fe's Mössbauer splittings were mostly 1.6 to 3 times too large."}, "notes": ["The gradients are for atoms at rest. Vzz is the tensor's principal value of largest size. A coupling is the size of eQVzz/h, for the isotope's tabulated quadrupole moment Q (Stone, IAEA, INDC(NDS)-0833, 2021). A site's number counts its element's sites in the structure's order.", "Spin–orbit coupling is left out, which can move the gradients at and beside Pu and I. In our tests it moved some heavy elements' by next to nothing, and Bi's in Bi₂Se₃ by over half.", "The remaining notes are on the crystal's structure and ground state.", "A partly filled 5f shell has several states in r²SCAN, and a calculation can end in one that is up to 0.1 eV per atom above the lowest, with another gap and another ranking of the magnetic orders.", "r²SCAN puts the filled 5f levels of plutonium too high and the empty ones too low, so the real gap may be much wider than r²SCAN's, as it was by 1.5 to 2 eV in our tests of three dioxides.", "r²SCAN+rVV10 can choose the wrong magnetic order, or give one to a crystal that really has none."], "caution": "The crystal's structure or ground state is in some doubt; see the notes after the results.", "structure": {"cell": {"a": 4.278, "b": 14.075, "c": 9.952}, "sites": [["Pu", "4c", 0, 0.2403, 0.25], ["I", "4c", 0, 0.5793, 0.25], ["I", "8f", 0, 0.1463, 0.567]], "relaxed_in": "r²SCAN+rVV10", "starting_structure": "a calculated one from the Materials Project"}, "values": {"sites": {"Pu": {"Vzz_1e21_V_per_m2": null}, "I1": {"Vzz_1e21_V_per_m2": -14.5, "asymmetry": 0.32, "Vzz_axis": "at 86° to its shortest bond (to Pu)", "isotope": "127I", "quadrupole_coupling_size_MHz": 241, "highest_NQR_line_MHz": 71.0}, "I2": {"Vzz_1e21_V_per_m2": -12.6, "asymmetry": 0.44, "isotope": "127I", "quadrupole_coupling_size_MHz": 210, "highest_NQR_line_MHz": 60.9}}}, "ground_state": {"method": "r²SCAN+rVV10", "program": "dft", "energy_above_hull_meV_per_atom": 0, "magnetic_order": "ferromagnetic", "kind_of_order_is_decided_in_this_method": false}, "notes_on_the_results": {"notes": ["In 10²¹ V/m², Vzz comes out as +14.8 (asymmetry 0.72) at Pu. That isn't given as a value, since the f shell may be partly filled, and this calculation can't be relied on for which of its orbitals are filled.", "By Löwdin's projections, I1's p orbital along the axis of Vzz holds 1.79 electrons, and the two across it 1.70 each on average; I2's p orbital along the axis of Vzz holds 1.79 electrons, and the two across it 1.69 each on average. These counts move charge from anions to cations, so they compare only between sites with like neighbours, and to about 0.03 electron. In our tests an imbalance of under 0.2 electron followed the gradient poorly.", "The gradients are those of the magnetic state, whose order, uneven filling of the orbitals or slight distortion can give a site a gradient or an asymmetry that the structure's symmetry forbids. Where it makes a site's atoms differ, the largest is given. Vzz runs from −12.6 to −10.7 at I2. An NQR line leaves out the hyperfine field of that order, which would split it.", "The remaining notes are on the crystal's structure and ground state.", "The ground state's moments on plutonium are the spins alone, without the orbital moments that spin–orbit coupling brings. The real moments on plutonium, and their order, may be quite different, or they may vanish.", "The magnetic order is undecided, since an order that lay near or below parallel spins in rougher runs has no final run on this structure.", "A distortion to a lower symmetry strains the crystal by up to 0.5% and shifts atoms by up to 0.02 Å, which is averaged out in the structure that is given."]}, "run_times": {"this_property": ["r²SCAN+rVV10 single point with electric field gradients (16 atoms, 80 k-points, spin-polarised): 3.1 min on 16 vCPUs (AMD EPYC).", "r²SCAN+rVV10 single point (16 atoms, 80 k-points, spin-polarised): 2.7 min on 16 vCPUs (AMD EPYC).", "Together these used 93 vCPU-minutes."]}}